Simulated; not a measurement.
{"formula": "RbNaTiF6", "space_group": "P312", "property": "refractive index and optical absorption", "method": {"name": "r²SCAN by independent particles, moved to HSE06's gap, without excitons, local fields, phonons or spin–orbit coupling", "program": "dft", "known_error": "In our tests on 54 crystals with direct gaps over 1.2 eV, it missed the refractive index measured below the gap by 3% on average, while Abbe numbers were about a quarter too high, and absorption near the edge was often only half the measured."}, "notes": ["The onsets share the error of HSE06's gap. We have no test on such crystals, and in our tests on other compounds of early transition metals HSE06 was usually wider than the measured gap, mostly an edge of absorption, by 0.4 to 1.0 eV.", "The remaining notes are on the crystal's structure and ground state.", "The gap of a halide in r²SCAN is typically 25 to 35% too narrow, by our tests."], "values": {"refractive_index_at_long_wavelengths": 1.42, "electronic_permittivity": 2.02, "refractive_index_at_589_nm": 1.43, "birefringence_at_long_wavelengths": 0.004, "birefringence_at_589_nm": 0.004, "abbe_number": 56, "onset_of_direct_absorption_at_1_per_μm_eV": 7.35, "onset_above_band_gap_eV": 0.02, "onset_of_direct_absorption_at_10_per_μm_eV": 7.68, "direct_absorption_at_589_nm_per_μm": 0, "efficiency_of_an_ideal_solar_cell_0.5_μm_thick_by_direct_absorption_percent": 0.0}, "structure": {"cell": {"a": 5.662, "c": 5.769}, "sites": [["Rb", "1a", 0, 0, 0], ["Na", "1d", "1/3", "2/3", 0.5], ["Ti", "1f", "2/3", "1/3", 0.5], ["F", "6l", 0.4051, 0.0521, 0.6858]], "relaxed_in": "r²SCAN", "starting_structure": "a calculated one from the Alexandria database"}, "ground_state": {"method": "r²SCAN", "program": "dft", "energy_above_hull_meV_per_atom": 21, "magnetic_order": "none"}, "notes_on_the_results": {"notes": ["Every transition is moved up by 1.67 eV, which makes the least direct gap 7.33 eV, as in HSE06. That is also its band gap, to within 0.02 eV.", "The transition across r²SCAN's least direct gap, at Γ, is weak: its Kane energy 2|p|²/m is 0.03 eV, as a mean over polarisations (0.00 across c and 0.07 along c). That is summed over the 3 transitions within about 0.03 eV of the lowest. The first transition at that point whose mean Kane energy is 1 eV or more lies 2.94 eV higher.", "The polarisations' onsets lie close together: their spread, from where one reaches 1 per μm to where all do, is 0.01 eV.", "Up to 14 eV, the mean ε₂, smoothed by 0.1 eV, has 5 peaks, of which the lowest in energy and the most prominent are 6.7 at 7.9 eV, 1.4 at 8.8 eV, 4.7 at 10.4 eV and 4.3 at 11.3 eV."]}, "run_times": {"this_property": ["HSE06 single point (9 atoms, 4×4×4 k-mesh): 26 s on 16 vCPUs (Intel Xeon).", "r²SCAN single point with independent-particle optics (9 atoms, 5×5×5 k-mesh, 76 bands, k·p interpolation between the k-points): 52 s on 4 vCPUs (Intel Xeon).", "r²SCAN single point with independent-particle optics (9 atoms, 5×5×5 k-mesh, 1 k-point for the optics, 27 empty bands): 20 s on 4 vCPUs (Intel Xeon).", "Together these used 12 vCPU-minutes."]}}